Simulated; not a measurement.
{"material": "amorphous Ti₇₄Al₂₆ oxide", "family": "amorphous high-κ oxides", "design": {"base": "Ti", "second": "Al", "second_percent": 26, "third": null, "third_percent": 0, "fourth": null, "fourth_percent": 0, "nitrogen": 0}, "nominal_atomic_percent": {"Al": 9.06, "O": 65.16, "Ti": 25.78}, "method": "The learned potential PET-MAD-S 1.6 cooled 6 melts of about 100 atoms (starting temperature 3000 to 3500 K) at 67 to 76 K/ps, with its pressure corrected to DFT's, to 45% of their starting temperature, and then to 300 K in a few ps. r²SCAN+rVV10 then relaxed each glass's atoms and volume at 0 K. Springs kept the hot anions from pairing. So fast a quench leaves more disorder than a real glass has, and the composition may really crystallise or unmix. VASP then calculated the cells in r²SCAN+rVV10 at one k-point, without spin. A cell counts as relaxed if no force is over 0.15 eV/Å. A learned potential proposes how the ions follow a strain or a field, and directions in which it slides are pinned. That can leave one cell's modulus a fifth too high. The moduli are Voigt's averages, an upper bound. Neighbours are counted within 1.32 times the cation's usual distance to its three nearest anions, and their means are over the cations. The mean bond length averages each kind of bond's median. The formation energy is from the elements' crystals and molecules, whose runs had their own cutoff and k-meshes, with no correction. The electrons' responses are plain r²SCAN's. The spectrum is of independent electrons on a finer mesh, with the empty bands raised by HSE06's shift. Tauc's line is fitted where α is 30,000 to 200,000 per cm, and no gap is given where it ends well below the cells' lowest transitions. The index is at 633 nm, from ε∞ in a finite field, with that spectrum's dispersion.", "check_against_measurements": {"summary": "Against measurements on dense films and bulk glasses of oxides and oxynitrides, this method's mean error, and its root-mean-square error in a change, were: density 1% low and 5% (45 cases); Young's modulus 18% low and 21% (29 cases); index 1% high and 3% (34 cases); dielectric constant κ 3% low and 37% (76 cases); Tauc gap 13% low and 23% (31 cases, and 1 with no value). Over amorphous materials of all sorts, they were 1% high and 2% for 50 bond lengths, and 1% high and 13% for 53 coordination numbers. No formation energy or thermal conductivity was compared.", "properties": {"density": {"bar": "met", "least_change_taken_as_resolved": "12%"}, "Young's modulus": {"bar": "missed, with an error in a change of 21% (23% among films), against a bar of 11% and 64% for predicting no change", "least_change_taken_as_resolved": "26%"}, "refractive index": {"bar": "missed, with an error in a change of 4.1% among films, against a bar of 3.5% and 19% for predicting no change", "least_change_taken_as_resolved": "7%"}, "dielectric constant κ": {"bar": "missed, with an error in a change of 37% (45% among films), against a bar of 15% and 90% for predicting no change", "least_change_taken_as_resolved": "57%"}, "Tauc gap": {"bar": "missed, with an error in a change of 23%, against a bar of 9% and 39% for predicting no change", "least_change_taken_as_resolved": "26%"}, "mean bond length": {"bar": "missed, with an error in a change of 2.7% among films, against a bar of 2% and 22% for predicting no change", "least_change_taken_as_resolved": "4%"}, "mean coordination number": {"bar": "missed, with an error in a change of 13% (15% among films), against a bar of 10% and 69% for predicting no change", "least_change_taken_as_resolved": "17%"}}}, "density_g_per_cm3": {"mean": 3.804, "standard_error": 0.032, "cells": 6}, "youngs_modulus_gpa": {"mean": 143.016, "standard_error": 4.917, "cells": 6}, "refractive_index": {"mean": 2.255, "standard_error": 0.007, "cells": 4}, "static_dielectric_constant": {"mean": 25.114, "standard_error": 1.64, "cells": 4}, "tauc_gap_ev": {"mean": 4.021, "standard_error": 0.04, "cells": 4}, "mean_coordination": {"mean": 5.505, "standard_error": 0.081, "cells": 6}, "mean_bond_length_angstrom": {"mean": 1.923, "standard_error": 0.006, "cells": 6}, "formation_energy_ev_per_atom": {"mean": -3.274, "standard_error": 0.002, "cells": 6}, "reuss_lower_bound_on_youngs_modulus_gpa": 131.046, "neighbours": {"Al": {"O": {"number": 4.778, "median_distance_angstrom": 1.817}}, "O": {"Al": {"number": 0.656, "median_distance_angstrom": 1.817}, "Ti": {"number": 2.285, "median_distance_angstrom": 1.953}}, "Ti": {"O": {"number": 5.756, "median_distance_angstrom": 1.953}}}, "spectrum": {"note": "Near and below the gap it includes the defect states that so fast a quench leaves.", "photon_energy_ev": [3.0, 3.5, 4.0, 4.5, 5.0, 5.5, 6.0, 6.5, 7.0], "epsilon_2": [0.0, 0.0, 0.029, 0.904, 3.153, 5.292, 5.965, 5.739, 5.326]}, "notes_on_the_results": {"remarks": ["HSE06's highest filled and lowest empty levels at Γ, which may be a defect's, lie 4.03, 3.98, 3.85, 4.22 eV apart in the cells. It puts the six levels on each side of the gap 1.21 eV further apart, on average, than r²SCAN does.", "Tauc's line is fitted to the cells' mean r²SCAN spectrum of independent electrons, raised by that much, where α is 30,000 to 200,000 cm⁻¹. α first reaches 10,000 cm⁻¹ at 4.20 eV and 100,000 cm⁻¹ at 4.60 eV.", "The cells' own indices are 2.266, 2.238, 2.249, 2.267, and those cells' mean density is 3.762 g/cm³."]}, "run_times": ["melt and quench on the learned potential PET-MAD-S 1.6 (with VASP's single points, to correct its pressure), 6 runs (98 to 103 atoms): 6,592 to 8,913 s each on 4 vCPUs (AMD EPYC, Intel Xeon).", "r²SCAN+rVV10 relaxation in VASP, 6 runs (98 to 103 atoms): 722 to 7,305 s each on 16 vCPUs (AMD EPYC, Intel Xeon).", "r²SCAN response to a field in VASP, 4 runs (98 to 103 atoms): 730 to 1,692 s each on 16 vCPUs (AMD EPYC).", "r²SCAN+rVV10 force constants in VASP, 4 runs (98 to 103 atoms): 522 to 2,544 s each on 16 vCPUs (AMD EPYC, Intel Xeon).", "r²SCAN+rVV10 elastic constants in VASP, 6 runs (98 to 103 atoms): 2,215 to 3,541 s each on 16 vCPUs (AMD EPYC).", "HSE06 levels in VASP, 4 runs (98 to 103 atoms): 117 to 280 s each on 16 vCPUs (AMD EPYC).", "r²SCAN optical spectrum in VASP, 4 runs (98 to 103 atoms): 497 to 836 s each on 16 vCPUs (AMD EPYC)."]}